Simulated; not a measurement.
{"material": "amorphous Si₆₆Ca₃₄ oxynitride with 26% N", "nominal_atomic_percent": {"Ca": 13.77, "N": 15.47, "O": 44.03, "Si": 26.73}, "how_its_cells_were_made": "The learned potential PET-MAD-S 1.6 cooled 6 melts of about 103 atoms (starting temperature 3500 to 4200 K) at 78 to 92 K/ps, with its pressure corrected to DFT's, to 45% of their starting temperature, and then to 300 K in a few ps. VASP, in r²SCAN+rVV10 without spin, then relaxed each glass's atoms and volume at 0 K. Springs kept the hot anions from pairing. So fast a quench leaves more disorder than a real glass has, and the composition may really crystallise or unmix.", "cell": "Number 4 of 6. One cell's values scatter about the glass's.", "atoms_in_the_cell": {"Ca": 14, "N": 16, "O": 46, "Si": 28}, "structure": {"method": "A learned potential's quench, last relaxed in r²SCAN+rVV10 by our DFT code.", "cubic_cell_side_angstrom": 11.116, "positions_angstrom": {"Ca": [[9.61, 10.56, 1.45], [5.01, 4.16, 5.75], [7.58, 0.63, 4.97], [10.09, 8.24, 4.68], [1.64, 1.84, 3.06], [6.72, 2.1, 1.95], [3.76, 9.21, 8.09], [1.54, 5.32, 0.13], [10.19, 2.9, 0.06], [6.48, 3.98, 9.89], [8.8, 9.18, 7.74], [8.92, 6.86, 0.69], [5.09, 8.41, 4.43], [0.0, 0.43, 8.63]], "N": [[6.62, 6.18, 10.98], [1.98, 7.54, 8.38], [1.1, 1.09, 10.59], [7.25, 0.15, 0.53], [2.02, 7.49, 1.85], [3.1, 1.43, 4.98], [3.87, 0.45, 7.7], [3.78, 2.25, 9.95], [3.36, 9.77, 3.28], [3.02, 0.19, 0.84], [5.46, 3.99, 1.25], [6.36, 1.37, 9.07], [7.79, 8.83, 1.46], [3.76, 5.83, 6.87], [8.84, 0.7, 9.25], [2.54, 2.99, 1.17]], "O": [[0.48, 7.53, 10.76], [10.52, 2.99, 7.58], [8.8, 4.66, 6.5], [1.37, 8.25, 4.49], [8.57, 7.31, 6.48], [3.49, 6.87, 3.67], [10.25, 1.32, 4.89], [10.27, 10.09, 6.19], [8.07, 2.2, 7.0], [2.95, 4.98, 9.25], [10.85, 3.49, 3.7], [0.29, 4.16, 9.78], [10.74, 9.18, 8.91], [1.15, 0.63, 6.61], [1.04, 5.21, 7.41], [8.33, 2.3, 3.45], [4.7, 1.0, 2.69], [7.43, 10.81, 7.02], [0.66, 9.82, 0.96], [7.9, 2.58, 0.04], [5.38, 6.64, 2.29], [5.81, 2.17, 4.8], [6.21, 8.88, 10.37], [0.95, 5.76, 3.74], [4.62, 3.14, 7.89], [9.54, 5.79, 3.87], [7.85, 7.68, 3.83], [10.47, 7.91, 2.06], [10.64, 4.97, 1.49], [10.53, 1.48, 2.17], [4.96, 7.16, 8.97], [4.14, 7.41, 0.29], [3.91, 3.37, 3.44], [0.91, 10.74, 4.2], [5.3, 8.11, 6.63], [7.06, 5.56, 4.91], [1.92, 2.9, 8.08], [3.23, 5.33, 1.66], [7.63, 5.46, 2.22], [5.19, 9.78, 1.41], [8.48, 4.01, 9.01], [6.55, 9.97, 3.84], [1.98, 9.64, 9.89], [6.45, 5.72, 7.33], [9.09, 10.0, 3.57], [2.8, 9.96, 5.92]], "Si": [[7.81, 5.92, 6.41], [2.64, 1.75, 0.05], [5.09, 6.72, 7.4], [1.89, 7.05, 3.5], [3.75, 6.89, 1.85], [6.17, 5.52, 1.36], [4.42, 1.87, 4.09], [7.96, 6.08, 3.67], [8.94, 3.48, 7.6], [2.85, 0.51, 6.36], [4.05, 10.69, 2.08], [7.68, 0.93, 8.0], [2.2, 9.72, 4.4], [5.52, 7.37, 10.49], [6.62, 9.72, 0.63], [3.26, 3.44, 8.82], [0.96, 8.39, 9.35], [4.72, 1.53, 8.63], [7.61, 1.15, 10.38], [10.77, 5.01, 3.1], [3.87, 3.83, 1.81], [0.6, 3.88, 8.24], [9.89, 2.15, 3.5], [2.41, 6.02, 7.87], [0.65, 8.17, 1.18], [7.75, 9.19, 3.11], [1.67, 10.7, 0.0], [0.02, 0.11, 5.51]]}}, "density": {"method": "The volume that VASP's r²SCAN+rVV10 gave after the learned potential's quench.", "known_error": "It was 4% from the measured density (root mean square) in 45 oxide glasses and dense films.", "g_per_cm3": 2.79}, "thermal_conductivity": {"method": "Calculated by the harmonic theory of Allen and Feldman, in r²SCAN+rVV10 without spin, by our plane-wave PAW DFT code. That relaxed the cell's atoms again at its volume, to 0.003 eV/Å, and found its force constants by perturbation theory, at 500 eV and Γ. They were interpolated to 4×4×4 wavevectors, with the long-ranged forces of the Born charges. A mode's diffusivity sums its couplings to the others by the heat flux, and we gave that sum's delta function a Gaussian's standard deviation of 1.4 meV, which is four spacings of the lower half of the modes. The modes have Bose–Einstein statistics, and the structure is frozen at every temperature. Anharmonicity, the long free paths of sound waves, any electrons' heat and a film's interfaces are left out.", "known_error": "It usually reads low, and it failed its check on films. For about 55 bulk oxide glasses at room temperature, it gave a median 0.8 of the measured value, and 0.65 to 1.1 for eight in ten. About a quarter of those were measured as diffusivities, which we multiplied by our own heat capacities. For 19 oxide and nitride films the median was 0.8 too, but that range was 0.5 to 1.6, and it predicted the changes between one laboratory's films no better than assuming none. In–Zn and In–Ga–Zn oxides read 0.45 to 0.75, and no oxide of Hf or Zr could be checked. Other temperatures are nearly unchecked, and the cold values can be much lower still, as Si₃N₄'s was at 100 K.", "at_300_k_w_per_m_k": 0.905, "along_x_y_and_z_at_300_k_w_per_m_k": [0.903, 0.981, 0.83], "by_temperature_w_per_m_k": {"100 K": 0.454, "150 K": 0.633, "200 K": 0.755, "250 K": 0.841, "300 K": 0.905, "400 K": 0.99, "500 K": 1.04, "600 K": 1.07}}, "dielectric_response": {"method": "Perturbation theory in r²SCAN+rVV10 by our DFT code, on a shifted 2×2×2 mesh, with the ions' part from the harmonic modes at Γ. One soft mode can dominate that part in a cell.", "known_error": "These weren't themselves checked against measurements. In 356 oxide cells both constants were a median 2% above those of a method in VASP, whose static constant erred by about 25% against measured oxides. That one was 1.6 to 1.8 times too high for five of nine films with much La or Zr, and only 0.4 to 0.6 of the four highest measured constants, those of Nb₂O₅, SrTa₂O₆, LaLuO₃ and a bismuth borate.", "electronic_dielectric_constant": 2.92, "static_dielectric_constant": 9.57, "mean_born_charges_e": {"Ca": 2.38, "N": -2.18, "O": -1.83, "Si": 3.07}}, "run_times": ["r²SCAN+rVV10 relaxation, perturbation theory with a field and Allen–Feldman sums in our DFT code (104 atoms): 526 s on 16 vCPUs (AMD EPYC)."]}